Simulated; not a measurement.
{"formula": "K2Pu3O8(TeO3)2", "space_group": "P-1", "property": "magnetic ordering temperature, exchange couplings and magnons", "method": {"name": "r²SCAN+U (U = 1 eV on Pu) fit to collinear orders' energies, with a classical Monte Carlo", "program": "The DFT code and UppASD 6.0.2", "known_error": "Our tests had too few crystals with such spins to give its error."}, "notes": ["These values belong to the calculated collinear order, which may well not be the real one, and another order would have others.", "The couplings are from the energies of collinear orders, with the relaxed crystal held. 16 runs were made, in cells of up to 42 atoms. The k-meshes have 16 to 36 points.", "The Curie–Weiss temperature is much rougher than an ordering temperature, and can have the wrong sign where couplings compete.", "With the same couplings, quantum spins S would have mean-field and Curie–Weiss temperatures (S + 1)/S times as large as these classical ones.", "With a U the couplings and magnons may still be too strong. Classical spins order too low, which can hide that in the temperature.", "An element's sites are numbered as they come in the structure.", "The remaining notes are on the crystal's structure and ground state.", "With spin–orbit coupling a gap in r²SCAN+U is usually too narrow, so it needn't be nearer the real one than the gap without.", "r²SCAN+U can choose the wrong magnetic order, or give one to a crystal that really has none."], "caution": "Some of these results are doubtful; see the notes after them.", "values": {"curie_temperature_K": null}, "structure": {"cell": {"a": 6.973, "b": 6.752, "c": 8.081, "alpha": 102.43, "beta": 100.72, "gamma": 100.78}, "sites": [["K", "2i", 0.2895, 0.6041, 0.1687], ["Pu", "1a", 0, 0, 0], ["Pu", "2i", 0.3995, 0.8305, 0.771], ["Te", "2i", 0.1505, 0.3109, 0.4709], ["O", "2i", 0.038, 0.2219, 0.9123], ["O", "2i", 0.0379, 0.778, 0.7458], ["O", "2i", 0.1987, 0.5995, 0.4916], ["O", "2i", 0.3166, 0.9895, 0.0259], ["O", "2i", 0.3566, 0.2652, 0.3615], ["O", "2i", 0.3965, 0.0505, 0.6854], ["O", "2i", 0.3957, 0.6044, 0.8512]], "relaxed_in": "r²SCAN+U (U = 1 eV on Pu)", "starting_structure": "a guess, made by putting other elements into another crystal's structure, and relaxing or resizing it with learned potentials"}, "ground_state": {"method": "r²SCAN+U", "program": "dft", "energy_above_hull_meV_per_atom": 75, "magnetic_order": "ferromagnetic", "kind_of_order_is_decided_in_this_method": false}, "notes_on_the_results": {"notes": ["Because of the f moments of Pu, none of the figures below is given as a value.", "They are fitted to E = −Σ J e·e over pairs of unit vectors, so a positive J favours parallel spins. There are 7 couplings, out to 6.6 Å, which take in those of longer bonds. Of the couplings, 1 is too small to tell from none, and taken as none. The fit has no separate term for one bond within that reach, at 6.58 Å, so its coupling is either missing or taken in by others. The fit misses the energies by 0.01 meV per spin, where those energies span 5.8 meV per spin. The spins are Pu1 2.0 and Pu2 2.0 μB, by the orders' net moments. Spin–orbit coupling is left out, and the functional describes the f moments of Pu badly, so what follows may be far from the truth.", "The chief couplings in meV, each with the first atom's number of such neighbours: Pu2–Pu2 +2.55 (1 at 3.76 Å), +0.05 (1 at 6.11 Å), −0.04 (1 at 6.57 Å); Pu1–Pu2 +2.08 (2 at 3.83 Å), +2.21 (2 at 4.08 Å), −0.03 (2 at 6.57 Å).", "All of one atom's couplings add up to: Pu1 +8.52, Pu2 +6.82 meV.", "Cooled in UppASD, the model ends in another collinear order, 0.06 meV per spin below this order. That gain is 1.5% of the cooled state's energy. In that state the Pu2–Pu2 pairs at 6.57 Å that are parallel in this order have a mean cosine of −1.00, and the Pu1–Pu2 pairs at 6.57 Å that are parallel in this order have a mean cosine of −1.00.", "In a classical Monte Carlo (UppASD) the cooled state orders at 5.5 K, against 29 K in mean field. That state isn't the collinear order that was calculated. Its couplings of over a twentieth of the strongest join the spins only into chains. The Monte Carlo's figure then rests on what little holds the order together, and on the shape of the sample that was simulated, so it isn't given as a value. Whether and where the real crystal orders would also depend on quantum fluctuations and on the anisotropy, which is left out. The Curie–Weiss temperature is +29 K for these classical spins.", "The remaining notes are on the crystal's structure and ground state.", "The ground state's moments on plutonium are the spins alone, without the orbital moments that spin–orbit coupling brings. The real moments on plutonium, and their order, may be quite different, or they may vanish.", "The magnetic order is undecided, since the lowest states are too close to rank with confidence."]}, "run_times": {"this_property": ["r²SCAN+U single point, 16 runs (spin-polarised): from 65 s (42 atoms, 18 k-points) to 2.7 min (42 atoms, 16 k-points) on 16 vCPUs, summing to 27 min.", "UppASD, classical Heisenberg Monte Carlo temperature scan with the model's ground state (3 spins and 9 couplings per cell, supercells of some thousands of spins): 25 s on 16 vCPUs (AMD EPYC).", "Together these used 7.2 vCPU-hours."]}}